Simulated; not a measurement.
{"formula": "RbYO2", "space_group": "R-3m", "property": "point defect", "of": {"defect": "Y vacancy"}, "method": {"name": "HSE06 supercell at one k-point, with the atoms held where r²SCAN left them after a search in PBEsol, and corrected for its size", "program": "VASP 6.6.1, with our DFT code for the band gap and the permittivities, and pydefect 0.10.1 for the correction", "known_error": "This sort of defect wasn't checked systematically, but donors' levels deeper than 0.1 eV were 0.3 eV from measured ones on average, and anion vacancies' 0.5 eV; it binds localised holes less deeply than our study in r²SCAN, by up to 2 eV in the widest gaps."}, "notes": ["Charges from +3 to −3 were calculated, in a supercell of 48 atoms whose images lie 9.7 Å apart. There, at one mean-value k-point, away from Γ, VASP relaxed 49 defect structures with PBEsol, and then, with r²SCAN, the best at each charge that the defect held. A relaxation stops, often at its first step in the second functional, once it is predicted to gain under 4 meV more in the first or 8 meV in the second, and that gain is counted. One that runs out of steps may have up to 50 meV left. The size correction (after Kumagai and Oba) uses a static permittivity of 9.9 to 16.1 by axis.", "The remaining notes are on the crystal's structure and ground state.", "The gap in r²SCAN is typically 20 to 30% too narrow, by our tests."], "caution": "Some of these results are doubtful; see the notes after them.", "structure": {"cell": {"a": 3.482, "c": 19.517}, "sites": [["Rb", "3a", 0, 0, 0], ["Y", "3b", 0, 0, 0.5], ["O", "6c", 0, 0, 0.2253]], "relaxed_in": "r²SCAN", "starting_structure": "a calculated one from the Materials Project"}, "values": {"stable_charges": null, "transition_levels": null}, "ground_state": {"method": "r²SCAN", "program": "our DFT code", "energy_above_hull_meV_per_atom": 0, "magnetic_order": "none"}, "notes_on_the_results": {"notes": ["VASP then ran HSE06 on five of the defect's structures and on the perfect cell, with the atoms held. Those are the states that were stable in r²SCAN or might become so, and the hybrid hasn't tested any other charge. The valence-band top is the perfect cell's highest level, moved by r²SCAN's step from its k-point to the true top, and the gap of 5.2 eV is HSE06's by our DFT code.", "Its levels in HSE06 aren't settled, since not every run finished soundly.", "Counting from the valence-band top, the study from r²SCAN's energies, in the same gap, has (+1/0) at 0.95 eV; (0/−2) unsettled at 1.01 eV; (−2/−3) at 2.09 eV. That study's energy at a charge of −2 isn't plain r²SCAN's, whose self-interaction tends to spread a carrier. The trapped hole's energy is taken from its orbital, as calculated in the same structure without that carrier. Not all of that study's levels are settled.", "These further numbers aren't settled. By HSE06's own states, at +1, 0, −2 and −3, (+1/−2) lies 1.26 eV above the valence-band top, and (−2/−3) lies 1.67 eV above the valence-band top.", "Another form of this crystal is 2 meV per atom lower, so this one may be unstable to a distortion that this supercell can't hold."]}, "run_times": {"this_property": ["Our DFT code, r²SCAN single point (4 atoms, 196 k-points): 5 s on 4 vCPUs (AMD EPYC).", "Our DFT code, HSE06 single point with band energies (4 atoms, 81 k-points, bands at 2 k-points): 13 s on 16 vCPUs (AMD EPYC).", "Our DFT code, r²SCAN single point with band energies (4 atoms, 432 k-points, bands at 4 k-points): 6 s on 4 vCPUs (AMD EPYC).", "Our DFT code, r²SCAN DFPT Γ-point phonons, permittivity and Born charges with their ground state (4 atoms, 196 k-points, further k-points of its own for the field's response): 11 s on 4 vCPUs (AMD EPYC 9R45).", "pydefect, finite-size charge corrections, 64 runs: 2 to 4 s each on 4 vCPUs, summing to 2.2 min.", "Its runs, timed or not, include those on the perfect crystal, and the semilocal search for the defect's structures."]}}